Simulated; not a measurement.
{"formula": "Gd2MgCoO6", "space_group": "R-3", "property": "magnetic ordering temperature, exchange couplings and magnons", "method": {"name": "r²SCAN+U (U = 2.3 eV on Co) fit to collinear orders' energies, with a classical Monte Carlo", "program": "The DFT code and UppASD 6.0.2", "known_error": "On oxides and fluorides with a U it was mostly too low, and came within a quarter of the measured ordering temperature for 7 of 9 in our first test but only 1 of 11 in a second, where it gave 0.1 to 2 times the measured one, and it was far too high for a ferromagnetic iodide."}, "notes": ["These values belong to the calculated collinear order, which may well not be the real one, and another order would have others.", "The couplings are from the energies of collinear orders, with the relaxed crystal held. 21 runs were made, in cells of up to 20 atoms. The k-meshes have 48 to 98 points.", "The model leaves out anisotropy, which can hold a collinear order against a small gain.", "The Curie–Weiss temperature is much rougher than an ordering temperature, and can have the wrong sign where couplings compete.", "A coupling's neighbours are the number of such pairs that an atom of its first site has, on average.", "With a U the couplings and magnons may still be too strong. Classical spins order too low, which can hide that in the temperature.", "The remaining notes are on the crystal's structure and ground state.", "In our tests on oxides, the gap in r²SCAN with a U missed measured ones by 0.5 eV on average, and was about as often too wide as too narrow.", "r²SCAN+U can choose the wrong magnetic order, or give one to a crystal that really has none."], "caution": "Some of these results are doubtful; see the notes after them.", "structure": {"cell": {"a": 5.427, "c": 12.736}, "sites": [["Gd", "6c", 0, 0, 0.2543], ["Mg", "3a", 0, 0, 0], ["Co", "3b", 0, 0, 0.5], ["O", "18f", 0.0183, 0.4289, 0.2492]], "relaxed_in": "r²SCAN+U (U = 2.3 eV on Co)", "starting_structure": "a calculated one from the Alexandria database"}, "values": {"neel_temperature_K": null, "mean_field_temperature_K": null, "curie_weiss_temperature_K": -7.9, "model_keeps_the_order": false, "magnon_bandwidth_meV": null, "mean_spins_with_what_they_induce_μB": {"Gd": 7.0, "Co": 1.0}, "chief_couplings": [{"pair": "Gd–Co", "distance_Å": 3.13, "neighbours": 1, "spins": "opposed", "J_meV": -0.74}, {"pair": "Gd–Co", "distance_Å": 3.33, "neighbours": 3, "spins": "parallel", "J_meV": 0.2}, {"pair": "Gd–Co", "distance_Å": 6.21, "neighbours": 3, "spins": "opposed", "J_meV": 0.02}, {"pair": "Gd–Co", "distance_Å": 6.36, "neighbours": 3, "spins": "parallel", "J_meV": 0.03}, {"pair": "Gd–Gd", "distance_Å": 3.72, "neighbours": 3, "spins": "opposed", "J_meV": -0.46}, {"pair": "Gd–Gd", "distance_Å": 3.85, "neighbours": 3, "spins": "parallel", "J_meV": -0.3}, {"pair": "Gd–Gd", "distance_Å": 5.28, "neighbours": 6, "spins": "opposed", "J_meV": -0.02}, {"pair": "Gd–Gd", "distance_Å": 5.43, "neighbours": 6, "spins": "parallel", "J_meV": 0.04}, {"pair": "Gd–Gd", "distance_Å": 6.26, "neighbours": 1, "spins": "parallel", "J_meV": 0.05}, {"pair": "Co–Co", "distance_Å": 5.28, "neighbours": 6, "spins": "opposed", "J_meV": -0.13}, {"pair": "Co–Co", "distance_Å": 5.43, "neighbours": 6, "spins": "parallel", "J_meV": -0.03}]}, "ground_state": {"method": "r²SCAN+U", "program": "dft", "energy_above_hull_meV_per_atom": 29, "magnetic_order": "antiferromagnetic"}, "notes_on_the_results": {"notes": ["They are fitted to E = −Σ J e·e over pairs of unit vectors, so a positive J favours parallel spins. There are 12 couplings, out to 6.5 Å, which take in those of longer bonds. Of the couplings, 1 is too small to tell from none, and taken as none. The fit has no separate term for 2 bonds within that reach, the shortest at 6.26 Å, so their couplings are either missing or taken in by others. The fit misses the energies by 0.01 meV per spin, where those energies span 2.2 meV per spin.", "All of one atom's couplings add up to: Gd +2.25, Co +3.34 meV. In such a sum each counts as positive where it favours this order. In the model, parallel spins lie 2.1 meV per spin above this order, with the structure held.", "Cooled in UppASD, the model ends in a spiral or canted state, 0.06 meV per spin below this order. That gain is 4.2% of the cooled state's energy. In that state the Gd–Co pairs at 3.33 Å that are parallel in this order have a mean cosine of +0.71, and the Gd–Gd pairs at 3.85 Å that are parallel in this order have a mean cosine of 0.00.", "In a classical Monte Carlo (UppASD) the cooled state orders at 5.7 K, against 11 K in mean field. Since that state isn't the collinear order that was calculated, neither of its temperatures is given as a value.", "With the same couplings, quantum spins that all had one S would have mean-field and Curie–Weiss temperatures (S + 1)/S times as large as these classical ones. But the model's moments differ in size, and if the real spins do too, no such factor holds."]}, "run_times": {"this_property": ["r²SCAN+U single point, 10 runs (spin-polarised): from 15 s to 36 s (both of those: 20 atoms, 49 k-points) on 4 vCPUs (Intel Xeon), summing to 3.8 min.", "r²SCAN+U single point, 11 runs (20 atoms, spin-polarised): from 11 s (48 k-points) to 36 s (60 k-points) on 16 vCPUs (Intel Xeon), summing to 3.5 min.", "UppASD, classical Heisenberg Monte Carlo temperature scan with the model's ground state (6 spins and 90 couplings per cell, supercells of some thousands of spins): 47 s on 16 vCPUs (AMD EPYC).", "Together these used 84 vCPU-minutes."]}}